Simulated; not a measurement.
{"formula": "La3Pt4Zn2", "space_group": "C2/m", "property": "electric field gradients and quadrupole couplings", "method": {"name": "r²SCAN", "program": "dft", "known_error": "These runs use's own PAW data, which differ from the ground state's."}, "notes": ["The gradients are for atoms at rest. Vzz is the tensor's principal value of largest size. A coupling is the size of eQVzz/h, for the isotope's tabulated quadrupole moment Q (Stone, IAEA, INDC(NDS)-0833, 2021). A site's number counts its element's sites in the structure's order.", "Spin–orbit coupling is left out, which can move the gradients at and beside Pt. In our tests it moved some heavy elements' by next to nothing, and Bi's in Bi₂Se₃ by over half."], "caution": "Some of these results are doubtful; see the notes after them.", "values": {"sites": {"La1": {"Vzz_1e21_V_per_m2": 4.54, "asymmetry": 0.52, "isotope": "139La", "quadrupole_coupling_size_MHz": 22.6, "highest_NQR_line_MHz": 4.71}, "La2": {"Vzz_1e21_V_per_m2": -3.6, "asymmetry": 0.44, "isotope": "139La", "quadrupole_coupling_size_MHz": 17.9, "highest_NQR_line_MHz": 3.77}, "Pt1": {"Vzz_1e21_V_per_m2": 17.6, "asymmetry": 0.87, "Vzz_axis": "at 90° to its shortest bond (to Zn)"}, "Pt2": {"Vzz_1e21_V_per_m2": 31.5, "asymmetry": 0.87, "Vzz_axis": "at 76° to its shortest bond (to Zn)"}, "Zn": {"Vzz_1e21_V_per_m2": 5.29, "asymmetry": 0.47, "isotope": "67Zn", "quadrupole_coupling_size_MHz": 15.6, "highest_NQR_line_MHz": 4.5}}}, "structure": {"cell": {"a": 11.512, "b": 4.294, "c": 8.832, "beta": 114.62}, "sites": [["La", "2a", 0, 0, 0], ["La", "4i", 0.3608, 0, 0.3051], ["Pt", "4i", 0.082, 0, 0.4119], ["Pt", "4i", 0.2945, 0, 0.9286], ["Zn", "4i", 0.335, 0, 0.6634]], "relaxed_in": "r²SCAN", "starting_structure": "a calculated one from the Alexandria database"}, "ground_state": {"method": "r²SCAN", "program": "dft", "energy_above_hull_meV_per_atom": 20, "magnetic_order": "none"}, "notes_on_the_results": {"notes": ["By Löwdin's projections in the DFT code, Pt1's d orbitals hold 9.19 electrons, and dxy + dx²−y² − (dxz + dyz)/2 − dz² is −0.02, with z along the axis of Vzz; Pt2's d orbitals hold 9.09 electrons, and dxy + dx²−y² − (dxz + dyz)/2 − dz² is −0.01, with z along the axis of Vzz. These counts move charge from anions to cations, so they compare only between sites with like neighbours, and to about 0.03 electron. A positive imbalance makes Vzz more positive, but uneven p orbitals, which aren't counted, often outweigh it.", "The gradient at Pt1 and Pt2 is what is left of large parts that cancel.", "At La1, La2 and Zn, a coarser mesh of k-points may change the gradient by up to a quarter, or by 0.04 × 10²¹ V/m² where it is small.", "We haven't compared a gradient at Pt1 and Pt2 with measurement, so the known error doesn't cover it.", "Where the asymmetry is near 1, Vzz's sign and axis say little."]}, "run_times": {"this_property": ["r²SCAN single point with electric field gradients (9 atoms, 2,112 k-points): 74 s on 16 vCPUs (Intel Xeon).", "r²SCAN single point with electric field gradients on a coarser k-mesh as a check (9 atoms, 972 k-points): 2.2 min on 4 vCPUs (Intel Xeon).", "r²SCAN single point (9 atoms, 480 k-points): 16 s on 16 vCPUs (AMD EPYC).", "Together these used 33 vCPU-minutes."]}}